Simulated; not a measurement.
{"formula": "Sc5PSe5", "space_group": "C2/m", "property": "plasma frequency and Fermi velocity", "method": {"name": "r²SCAN", "program": "The DFT code and BoltzTraP2 26.3.1", "known_error": "In our tests on 28 metals, its plasma frequencies missed the measured ones by 13% in the median and were mostly too high, most of all in the magnets Fe and FeSn, at 1.7 and 2.6 times the measured."}, "notes": ["BoltzTraP2 interpolated the bands from 262 irreducible k-points. The sums over the Fermi surface are at 300 K, without spin–orbit coupling. The plasma frequency is Drude's, unscreened. All electrons are taken to have one mean free path λ, which isn't calculated. Correlations that make electrons heavier are left out."], "values": {"plasma_frequency_eV": 3.36, "rms_fermi_velocity_1e5_m_per_s": 5.2, "resistivity_times_mean_free_path_1e-16_ohm_m2": 23.7, "lowest_plasma_frequency_eV": 2.8, "highest_plasma_frequency_eV": 3.69, "resistivity_times_mean_free_path_along_best_axis_1e-16_ohm_m2": 20.6, "resistivity_times_mean_free_path_along_worst_axis_1e-16_ohm_m2": 31.3}, "structure": {"cell": {"a": 12.124, "b": 5.411, "c": 7.622, "beta": 108.44}, "sites": [["Sc", "2a", 0, 0, 0], ["Sc", "4i", 0.341, 0, 0.6744], ["Sc", "4i", 0.3429, 0, 0.1675], ["P", "2b", 0, 0.5, 0], ["Se", "2d", 0, 0.5, 0.5], ["Se", "4i", 0.1687, 0, 0.8342], ["Se", "4i", 0.1703, 0, 0.3339]], "relaxed_in": "r²SCAN", "starting_structure": "a calculated one from the Alexandria database"}, "ground_state": {"method": "r²SCAN", "program": "dft", "energy_above_hull_meV_per_atom": 4, "magnetic_order": "none"}, "notes_on_the_results": {"notes": ["The plasma frequency is 3.69 eV along b, 3.52 at 4° from the normal to the ab plane and 2.80 at 4° from a, with a root mean square of 3.36. On their own k-mesh, these sums have 0.35 states per eV and atom at the Fermi level.", "The resistivity times λ is 20.6 × 10⁻¹⁶ Ω m² along b, 21.7 normal to the ab plane and 31.3 along a, with a harmonic mean of 23.7."]}, "run_times": {"this_property": ["r²SCAN single point with band energies, 3 runs (11 atoms, 200 k-points): from 12 s (bands at 86 k-points) to 24 s (bands at 320 k-points) on 16 vCPUs (AMD EPYC), summing to 55 s.", "BoltzTraP2, band interpolation and Boltzmann transport, 2 runs (11 atoms, 5 bands): 3 s (86 irreducible k-points) and 3 s (262 irreducible k-points) on 4 vCPUs (AMD EPYC).", "Together these used 15 vCPU-minutes."]}}